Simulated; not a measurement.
{"formula": "V5Cr4Al", "space_group": "P4/mmm", "property": "electric field gradients and quadrupole couplings", "method": {"name": "r²SCAN", "program": "dft", "known_error": "In our tests on 74 crystals, none a known magnet or with a U, 83 quadrupole couplings lay typically 10% from the measured ones, but small ones can be far off, and in four salts with nearly degenerate d orbitals Fe's Mössbauer splittings were mostly 1.6 to 3 times too large."}, "notes": ["The gradients are for atoms at rest. Vzz is the tensor's principal value of largest size. A coupling is the size of eQVzz/h, for the isotope's tabulated quadrupole moment Q (Stone, IAEA, INDC(NDS)-0833, 2021). A site's number counts its element's sites in the structure's order.", "The gradients are those of the magnetic state, whose order, uneven filling of the orbitals or slight distortion can give a site a gradient or an asymmetry that the structure's symmetry forbids. Where it makes a site's atoms differ, the largest is given. An NQR line leaves out the hyperfine field of that order, which would split it.", "The remaining notes are on the crystal's structure and ground state.", "r²SCAN puts the magnetic metals Cr, Fe and Co too low in energy beside many of their compounds, so one that has been made can seem unstable, most of all where that element is among its competing phases.", "r²SCAN can give a metal moments that are too large, or that the real one lacks, and can choose the wrong order."], "values": {"sites": {"V1": {"Vzz_1e21_V_per_m2": -0.07, "asymmetry": 0.0, "isotope": "51V", "quadrupole_coupling_size_MHz": 0.085, "highest_NQR_line_MHz": 0.018}, "V2": {"Vzz_1e21_V_per_m2": -0.16, "asymmetry": 0.0, "isotope": "51V", "quadrupole_coupling_size_MHz": 0.2, "highest_NQR_line_MHz": 0.043}, "V3": {"Vzz_1e21_V_per_m2": 1.31, "asymmetry": 0.0, "isotope": "51V", "quadrupole_coupling_size_MHz": 1.65, "highest_NQR_line_MHz": 0.354}, "Cr1": {"Vzz_1e21_V_per_m2": -0.63, "asymmetry": 0.0, "isotope": "53Cr", "quadrupole_coupling_size_MHz": 2.3, "highest_NQR_line_MHz": 1.15}, "Cr2": {"Vzz_1e21_V_per_m2": 1.26, "asymmetry": 0.0, "isotope": "53Cr", "quadrupole_coupling_size_MHz": 4.57, "highest_NQR_line_MHz": 2.28}, "Al": {"Vzz_1e21_V_per_m2": -1.04, "asymmetry": 0.0, "Vzz_axis": "along c (towards a neighbouring Cr)", "isotope": "27Al", "quadrupole_coupling_size_MHz": 3.68, "highest_NQR_line_MHz": 1.11}}}, "structure": {"cell": {"a": 2.991, "c": 14.665}, "sites": [["V", "1a", 0, 0, 0], ["V", "2g", 0, 0, 0.197], ["V", "2g", 0, 0, 0.3881], ["Cr", "2h", 0.5, 0.5, 0.0995], ["Cr", "2h", 0.5, 0.5, 0.2997], ["Al", "1d", 0.5, 0.5, 0.5]], "relaxed_in": "r²SCAN", "starting_structure": "a calculated one from the Alexandria database"}, "ground_state": {"method": "r²SCAN", "program": "dft", "energy_above_hull_meV_per_atom": 77, "magnetic_order": "antiferromagnetic"}, "notes_on_the_results": {"notes": ["By Löwdin's projections, Al's p orbital along the axis of Vzz holds 0.96 electrons, and the two across it 0.85 each on average. These counts move charge from anions to cations, so they compare only between sites with like neighbours, and to about 0.03 electron. In our tests an imbalance of under 0.2 electron followed the gradient poorly.", "At V1, V2, V3, Cr1 and Cr2, a coarser mesh of k-points may change the gradient by up to a quarter, or by 0.04 × 10²¹ V/m² where it is small."]}, "run_times": {"this_property": ["r²SCAN single point with electric field gradients, 2 runs (20 atoms, spin-polarised): 57 s (324 k-points) and 66 s (900 k-points) on 16 vCPUs (AMD EPYC).", "r²SCAN single point (20 atoms, 338 k-points, spin-polarised): 61 s on 16 vCPUs (AMD EPYC).", "Together these used 49 vCPU-minutes."]}}